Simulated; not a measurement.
{"formula": "Co6GeSi", "space_group": "P4/mmm", "property": "orbital make-up of the electronic states", "method": {"name": "r²SCAN, with Löwdin's projections of the states", "program": "our DFT code", "known_error": "In our tests on 61 crystals, our DFT code and VASP agreed within 0.05 eV on a centre and 1 point on a share nine times in ten, but another choice of orbitals often changes a share by 10 to 60% of itself, and typically moves a centre by 0.1 eV, or by 0.3 for an early metal's d and 0.7 for a metal's p."}, "notes": ["Our DFT code projects the states on free atoms' orbitals, made orthogonal by Löwdin's method, and our own script averages over energy, so counts and shares are approximate.", "A shell's centre is the mean energy of the middle 80% of its filled states, over all its element's atoms, and its marks are the means around their 10% and 90% points. Its count includes its share of the bonds, so a formally empty shell has one too.", "Energies are from the Fermi level, and states are counted down to −12 eV, or −17 for Ge 4s, Ge 4p and Si 3p. A shell may have gaps between its marks, so its centre is a mean and needn't be a level. Weight in a distant band can pull a mark far out, and the centre too.", "Densities of states are of both spins, and are converged to about 5%, except beside narrow peaks and in dips. Those at the Fermi level are averaged over about 0.1 eV, so beside a steep edge they take in its tail.", "The rest of the states lies in shells that aren't named, such as most elements' outer s, or in no orbital, as between the atoms. Most metals' empty p shells aren't projected on, so their neighbours' counts and shares take in part of that weight.", "The remaining notes are on the crystal's structure and ground state.", "r²SCAN puts the magnetic metals Cr, Fe and Co too low in energy beside many of their compounds, so one that has been made can seem unstable, most of all where that element is among its competing phases.", "r²SCAN can give a metal moments that are too large, or that the real one lacks, and can choose the wrong order."], "values": {"filled_shells": {"Co 3d": {"electrons_per_atom": 7.9, "centre_eV": -2.73, "lower_mark_eV": -5.0, "upper_mark_eV": -1.0}, "Ge 4s": {"electrons_per_atom": 1.4, "centre_eV": -10.32, "lower_mark_eV": -11.9, "upper_mark_eV": -4.7}, "Ge 4p": {"electrons_per_atom": 3.3, "centre_eV": -5.0, "lower_mark_eV": -7.2, "upper_mark_eV": -1.6}, "Si 3p": {"electrons_per_atom": 3.3, "centre_eV": -5.07, "lower_mark_eV": -7.3, "upper_mark_eV": -1.6}}, "states_at_the_fermi_level_per_eV_per_atom": 0.46, "mean_states_per_eV_per_atom_in_ranges_from_the_fermi_level": {"−1.5 to 0 eV": 0.85, "−0.3 to 0 eV": 0.58, "0 to 0.3 eV": 0.5, "0 to 1.5 eV": 0.76}, "shares_at_the_fermi_level_percent": {"Co 3d": 80, "Ge 4p": 6, "Si 3p": 5, "Ge 4s": 1, "the rest": 8}, "states_at_the_fermi_level_per_eV_per_atom_of_its_element": {"Co 3d": 0.49, "Ge 4s": 0.036, "Ge 4p": 0.21, "Si 3p": 0.2}}, "structure": {"cell": {"a": 3.951, "c": 5.632}, "sites": [["Co", "1a", 0, 0, 0], ["Co", "1d", 0.5, 0.5, 0.5], ["Co", "4i", 0, 0.5, 0.2435], ["Ge", "1b", 0, 0, 0.5], ["Si", "1c", 0.5, 0.5, 0]], "relaxed_in": "r²SCAN", "starting_structure": "a calculated one from the Open Quantum Materials Database"}, "ground_state": {"method": "r²SCAN", "program": "our DFT code", "energy_above_hull_meV_per_atom": 15, "magnetic_order": "ferromagnetic"}, "notes_on_the_results": {"notes": ["Within 1.5 eV of the Fermi level the density of states, per eV and atom and averaged over about 0.1 eV, is highest (1.77) at the lower end of that range. Within 1.5 eV of the Fermi level it is lowest (0.42) at +1.30 eV."]}, "run_times": {"this_property": ["Our DFT code, r²SCAN single point with density of states (8 atoms, 567 k-points, 3,468-point k-mesh for the density of states, spin-polarised): 39 s on 16 vCPUs (AMD EPYC)."]}}